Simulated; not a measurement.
{"material": "amorphous Ca₀.₈Si₀.₂O₁.₂ on GaN", "family": "amorphous insulators on GaN and silicon carbide", "design": {"channel": "GaN", "host": "Ca", "guest": "Si", "share": 0.2, "nitrogen": 0}, "what": "one cell of amorphous Ca₀.₈Si₀.₂O₁.₂", "formula": "Ca40O60Si10", "method": "Quenched from the melt with the learned potential PET-MAD, which also gave the vibrations, and relaxed with its cell in r²SCAN (our DFT code). The gap with vibrations is from one snapshot, so its difference from the gap at rest is noisy. A gap is at Γ. It passes over one filled level for every 20 anions, and up to as many empty ones that are spread over fewer than ten atoms. Our DFT code is version 0.2.0, and VASP is version 6.6.1, in our patched build r10. PET-MAD gives forces in two ways, as the gradient of its energy and by a quicker direct prediction, which needn't agree with it. This cell was quenched with the gradient, and the glasses in the method's own check against measurements with the direct forces. The optical permittivity is from r²SCAN in VASP.", "check_against_measurements": {"summary": "Barriers for holes were compared with 18 photoemission values from three groups, mostly of simple oxides on GaN. A change of insulator within one group's values was 0.63 eV off, against 1.03 eV for predicting no change, but among the metal oxides alone it was hardly better than predicting no change. Barriers for electrons failed the same check (1.6 eV off, no better than no change), and oxynitrides, the interface's own dipole and the other properties are unchecked.", "properties": {"barrier for holes": {"bar": "missed, with an error in a change of 0.63 eV, where 0.5 was allowed and predicting no change gives 1.03", "least_change_taken_as_resolved": "0.65 eV"}}, "failed": {"barrier for electrons": "an error in a change of 1.63 eV, against a bar of 0.50 and 1.60 for predicting no change"}}, "known_limit": "Against 12 measured cases on GaN and SiC, ten of this method's conduction edges were within about 0.8 eV, as often high as low. MgO's was about 3 eV too low, and that of an oxide of Al and Ti 1.5 eV too high. So a change in the barrier for electrons between insulators was no better than predicting none.", "caveats": ["By our own rule, a cell is partly crystallised if its cations' strongest Bragg peak is over half a perfect crystal's. Glassy ones have 0.15 to 0.4 of it, and some lie between.", "The hybrid's gaps of these glasses can miss those of real films by about 2 eV either way. Silica's is 9.9 eV against a measured 8.9 (Afanas'ev and Stesmans, 2000), and MgO's barriers on GaN are 2.3 eV for holes and 0.1 for electrons, against a measured 1.2 and 2.8 (Supardan and colleagues, 2019)."], "quench_ps": 13.8, "partly_crystallised": false, "density_g_cm3": 3.014, "optical_permittivity_zz": 3.064, "gap_ev": {"r2scan": 4.149, "hse06": 5.13, "dielectric_dependent_pbe0": 6.558, "dielectric_dependent_pbe0_with_vibrations": 6.22}, "cations": {"Ca": {"anions_around": 5.775, "median_bond_angstrom": 2.376}, "Si": {"anions_around": 4.0, "median_bond_angstrom": 1.635}}, "largest_force_left_ev_angstrom": 0.036, "structure_from_learned_potential": {"lattice_angstrom": [[11.624, 0.0, 0.0], [0.0, 11.624, 0.0], [0.0, 0.0, 11.624]], "sites_fractional": [["O", 0.4566, 0.0391, 0.7337], ["O", 0.2792, 0.0787, 0.2267], ["O", 0.5804, 0.0072, 0.9904], ["Si", 0.1398, 0.0717, 0.2373], ["O", 0.2493, 0.2988, 0.9185], ["Ca", 0.0257, 0.6779, 0.0771], ["O", 0.0749, 0.6588, 0.8065], ["O", 0.2412, 0.7963, 0.7277], ["O", 0.5368, 0.12, 0.3175], ["Ca", 0.0292, 0.3784, 0.3156], ["O", 0.8467, 0.2778, 0.6952], ["Ca", 0.3425, 0.918, 0.8337], ["O", 0.5843, 0.3382, 0.2645], ["Si", 0.103, 0.7816, 0.7406], ["Ca", 0.0698, 0.2319, 0.6579], ["Si", 0.2097, 0.1751, 0.8682], ["Ca", 0.5793, 0.409, 0.0611], ["Ca", 0.8092, 0.6722, 0.8054], ["Ca", 0.8966, 0.6981, 0.3583], ["Ca", 0.6858, 0.2268, 0.4057], ["Ca", 0.9082, 0.9018, 0.6436], ["O", 0.6207, 0.5962, 0.7489], ["O", 0.6654, 0.3836, 0.5362], ["Ca", 0.868, 0.398, 0.5265], ["O", 0.0938, 0.9685, 0.1555], ["O", 0.0976, 0.4236, 0.6819], ["O", 0.783, 0.5295, 0.9394], ["O", 0.2784, 0.3579, 0.5585], ["O", 0.7535, 0.0973, 0.785], ["O", 0.0831, 0.1984, 0.2081], ["O", 0.8773, 0.0683, 0.0248], ["Ca", 0.1023, 0.8638, 0.438], ["Si", 0.8117, 0.1432, 0.665], ["O", 0.3765, 0.2971, 0.3171], ["O", 0.961, 0.3873, 0.9738], ["O", 0.2553, 0.0694, 0.9458], ["Ca", 0.8851, 0.2146, 0.8988], ["Ca", 0.7282, 0.9402, 0.4148], ["Ca", 0.4716, 0.725, 0.0763], ["Si", 0.2253, 0.4629, 0.6309], ["Ca", 0.2861, 0.6653, 0.8685], ["O", 0.1876, 0.5704, 0.0156], ["O", 0.7317, 0.6195, 0.3861], ["O", 0.7723, 0.3561, 0.0908], ["O", 0.4603, 0.2096, 0.1182], ["Ca", 0.1759, 0.6093, 0.3597], ["O", 0.8891, 0.8034, 0.0241], ["Ca", 0.4709, 0.3764, 0.5386], ["Ca", 0.3977, 0.0143, 0.0776], ["O", 0.3656, 0.1135, 0.5353], ["O", 0.3699, 0.4419, 0.088], ["O", 0.115, 0.0447, 0.3734], ["O", 0.757, 0.8438, 0.7356], ["Ca", 0.253, 0.8239, 0.2024], ["Ca", 0.1121, 0.4527, 0.8732], ["O", 0.319, 0.6333, 0.1989], ["Ca", 0.0502, 0.99, 0.9637], ["Ca", 0.4143, 0.9648, 0.3924], ["Ca", 0.5738, 0.1509, 0.8585], ["O", 0.0682, 0.7431, 0.2581], ["O", 0.0492, 0.2662, 0.4739], ["O", 0.9954, 0.5393, 0.42], ["Ca", 0.5808, 0.7288, 0.3297], ["Ca", 0.5889, 0.9023, 0.6683], ["O", 0.2122, 0.5776, 0.5511], ["Ca", 0.2364, 0.2151, 0.4307], ["O", 0.0498, 0.7762, 0.6096], ["O", 0.4549, 0.2597, 0.7028], ["O", 0.8876, 0.5457, 0.1385], ["Ca", 0.742, 0.6891, 0.0881], ["Ca", 0.6596, 0.5824, 0.5531], ["O", 0.4737, 0.5696, 0.4643], ["O", 0.5885, 0.5856, 0.1758], ["Ca", 0.3621, 0.7089, 0.5615], ["O", 0.9064, 0.8873, 0.4414], ["O", 0.464, 0.878, 0.2128], ["Si", 0.3863, 0.1432, 0.6689], ["Ca", 0.7531, 0.9297, 0.9171], ["Ca", 0.4488, 0.494, 0.2867], ["Ca", 0.7394, 0.4672, 0.2733], ["Ca", 0.8994, 0.9207, 0.1846], ["Ca", 0.7132, 0.4206, 0.7615], ["Ca", 0.2682, 0.2731, 0.129], ["O", 0.5936, 0.3364, 0.8887], ["O", 0.4618, 0.595, 0.9154], ["O", 0.2547, 0.1517, 0.7332], ["Si", 0.5487, 0.6753, 0.8379], ["Ca", 0.8707, 0.2045, 0.1714], ["O", 0.1844, 0.4557, 0.2168], ["O", 0.282, 0.8049, 0.4074], ["Ca", 0.9396, 0.1133, 0.4299], ["O", 0.3182, 0.8242, 0.0027], ["O", 0.8466, 0.3145, 0.3413], ["O", 0.8357, 0.5474, 0.656], ["O", 0.2963, 0.5018, 0.7462], ["Ca", 0.016, 0.5872, 0.6089], ["Si", 0.4865, 0.2348, 0.2532], ["O", 0.0703, 0.1717, 0.8575], ["O", 0.7287, 0.832, 0.2354], ["O", 0.4717, 0.7686, 0.7635], ["Ca", 0.4138, 0.3983, 0.8551], ["O", 0.7378, 0.1057, 0.5512], ["O", 0.9388, 0.0887, 0.6343], ["Ca", 0.6299, 0.9956, 0.1777], ["Si", 0.2641, 0.5264, 0.1242], ["Si", 0.854, 0.4548, 0.0331], ["O", 0.7951, 0.0727, 0.2855], ["O", 0.0404, 0.8887, 0.8023], ["O", 0.632, 0.741, 0.9324], ["O", 0.5589, 0.8596, 0.4831]]}, "structure_after_r2scan": {"lattice_angstrom": [[11.796, -0.016, 0.213], [-0.016, 11.617, -0.186], [0.213, -0.186, 11.441]], "sites_fractional": [["O", 0.4517, 0.0424, 0.7339], ["O", 0.2717, 0.0773, 0.2187], ["O", 0.5815, 0.0028, 0.9865], ["Si", 0.1343, 0.0692, 0.2351], ["O", 0.2453, 0.3021, 0.9187], ["Ca", 0.0263, 0.6763, 0.069], ["O", 0.0837, 0.6602, 0.8096], ["O", 0.2424, 0.7978, 0.7237], ["O", 0.5319, 0.1216, 0.3122], ["Ca", 0.0315, 0.3737, 0.3157], ["O", 0.8485, 0.277, 0.6987], ["Ca", 0.339, 0.9198, 0.8326], ["O", 0.5813, 0.337, 0.2622], ["Si", 0.1058, 0.7809, 0.7388], ["Ca", 0.0643, 0.23, 0.6604], ["Si", 0.2058, 0.1774, 0.8675], ["Ca", 0.5854, 0.4126, 0.0622], ["Ca", 0.8045, 0.6742, 0.8148], ["Ca", 0.9054, 0.6904, 0.3572], ["Ca", 0.6763, 0.2284, 0.4109], ["Ca", 0.9104, 0.8956, 0.6434], ["O", 0.6165, 0.5901, 0.749], ["O", 0.6683, 0.3929, 0.5418], ["Ca", 0.8675, 0.3961, 0.5281], ["O", 0.0862, 0.9636, 0.1546], ["O", 0.1175, 0.42, 0.6822], ["O", 0.7718, 0.527, 0.9462], ["O", 0.297, 0.3669, 0.5367], ["O", 0.7481, 0.0988, 0.7881], ["O", 0.0754, 0.1932, 0.2063], ["O", 0.8735, 0.0649, 0.0237], ["Ca", 0.1013, 0.865, 0.4356], ["Si", 0.8103, 0.1426, 0.6673], ["O", 0.3704, 0.2931, 0.2993], ["O", 0.958, 0.3976, 0.9617], ["O", 0.2513, 0.0743, 0.9454], ["Ca", 0.88, 0.2165, 0.9034], ["Ca", 0.7304, 0.9359, 0.4162], ["Ca", 0.4695, 0.7209, 0.0821], ["Si", 0.2384, 0.4641, 0.6213], ["Ca", 0.2891, 0.6687, 0.8646], ["O", 0.1962, 0.5682, 0.0141], ["O", 0.7371, 0.6258, 0.3842], ["O", 0.7771, 0.3504, 0.0873], ["O", 0.4675, 0.2034, 0.1061], ["Ca", 0.1753, 0.6092, 0.3586], ["O", 0.8847, 0.794, 0.0191], ["Ca", 0.4787, 0.4122, 0.5807], ["Ca", 0.3989, 0.0082, 0.0756], ["O", 0.365, 0.1105, 0.5329], ["O", 0.3739, 0.4378, 0.0821], ["O", 0.1121, 0.0452, 0.3743], ["O", 0.7545, 0.8384, 0.7298], ["Ca", 0.2513, 0.8226, 0.2014], ["Ca", 0.1175, 0.4498, 0.8757], ["O", 0.3203, 0.6295, 0.201], ["Ca", 0.0494, 0.9961, 0.9631], ["Ca", 0.4153, 0.9624, 0.3951], ["Ca", 0.566, 0.1539, 0.8665], ["O", 0.0728, 0.737, 0.2553], ["O", 0.0485, 0.2681, 0.4761], ["O", 0.9976, 0.5365, 0.4233], ["Ca", 0.5805, 0.7236, 0.3366], ["Ca", 0.5882, 0.9055, 0.674], ["O", 0.2161, 0.5794, 0.5482], ["Ca", 0.2438, 0.2142, 0.4281], ["O", 0.053, 0.7693, 0.6076], ["O", 0.449, 0.2616, 0.7065], ["O", 0.8833, 0.5479, 0.1403], ["Ca", 0.7374, 0.6874, 0.0923], ["Ca", 0.6726, 0.5945, 0.5584], ["O", 0.4853, 0.5816, 0.4676], ["O", 0.5854, 0.5834, 0.1813], ["Ca", 0.3618, 0.7151, 0.56], ["O", 0.907, 0.8839, 0.4392], ["O", 0.4615, 0.8793, 0.2114], ["Si", 0.3842, 0.1448, 0.6679], ["Ca", 0.7509, 0.9318, 0.9159], ["Ca", 0.4428, 0.4876, 0.2968], ["Ca", 0.7355, 0.4649, 0.2792], ["Ca", 0.8919, 0.9192, 0.1807], ["Ca", 0.7148, 0.4212, 0.7637], ["Ca", 0.2719, 0.2669, 0.1243], ["O", 0.5895, 0.3405, 0.8861], ["O", 0.4569, 0.5993, 0.9176], ["O", 0.2503, 0.1537, 0.7291], ["Si", 0.5462, 0.6756, 0.8389], ["Ca", 0.8666, 0.2011, 0.1753], ["O", 0.1862, 0.4511, 0.2136], ["O", 0.2805, 0.8071, 0.4068], ["Ca", 0.9366, 0.1146, 0.4294], ["O", 0.3193, 0.8253, 0.0025], ["O", 0.8441, 0.3142, 0.344], ["O", 0.8408, 0.5489, 0.6617], ["O", 0.322, 0.5026, 0.7281], ["Ca", 0.023, 0.5792, 0.615], ["Si", 0.486, 0.233, 0.2444], ["O", 0.068, 0.1744, 0.8615], ["O", 0.7216, 0.8344, 0.2338], ["O", 0.4734, 0.7689, 0.7655], ["Ca", 0.4109, 0.403, 0.8671], ["O", 0.7397, 0.1113, 0.5509], ["O", 0.935, 0.0844, 0.6353], ["Ca", 0.6257, 0.9935, 0.1778], ["Si", 0.2685, 0.5223, 0.1222], ["Si", 0.8512, 0.4567, 0.0322], ["O", 0.7914, 0.0708, 0.2888], ["O", 0.041, 0.8897, 0.8008], ["O", 0.6302, 0.7386, 0.9339], ["O", 0.5571, 0.864, 0.4863]]}, "run_times": ["r²SCAN and HSE06 on the channel's crystal in our DFT code (4 atoms): 11 s on 16 vCPUs (Intel Xeon).", "melt and quench of the insulator on the channel with PET-MAD, 10 runs (298 atoms): 1,369 to 2,965 s each on 16 vCPUs (AMD EPYC).", "r²SCAN relaxation of the stack in our DFT code, 10 runs (388 atoms): 345 to 1,219 s each on 16 vCPUs (Intel Xeon).", "melt, quench and vibrations of the glass with PET-MAD, on its energy's gradient, 6 runs (110 atoms): 2,086 to 2,393 s each on 4 vCPUs (Intel Xeon).", "r²SCAN relaxation of the glass in our DFT code, 6 runs (110 atoms): 94 to 356 s each on 16 vCPUs (AMD EPYC, Intel Xeon).", "levels of the glass in our DFT code, once with HSE06 and twice with dielectric-dependent PBE0, 6 runs (110 atoms): 266 to 454 s each on 16 vCPUs (AMD EPYC, Intel Xeon)."]}